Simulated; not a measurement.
{"formula": "Sc2MgPt4Zn", "space_group": "R-3m", "property": "plasma frequency and Fermi velocity", "method": {"name": "r²SCAN", "program": "The DFT code and BoltzTraP2 26.3.1", "known_error": "In our tests on 28 metals, its plasma frequencies missed the measured ones by 13% in the median and were mostly too high, most of all in the magnets Fe and FeSn, at 1.7 and 2.6 times the measured."}, "notes": ["BoltzTraP2 interpolated the bands from 396 irreducible k-points. The sums over the Fermi surface are at 300 K, without spin–orbit coupling. The plasma frequency is Drude's, unscreened. All electrons are taken to have one mean free path λ, which isn't calculated. Correlations that make electrons heavier are left out."], "structure": {"cell": {"a": 4.513, "c": 22.107}, "sites": [["Sc", "6c", 0, 0, 0.2485], ["Mg", "3a", 0, 0, 0], ["Pt", "6c", 0, 0, 0.1251], ["Pt", "6c", 0, 0, 0.3756], ["Zn", "3b", 0, 0, 0.5]], "relaxed_in": "r²SCAN", "starting_structure": "a calculated one from the Alexandria database"}, "values": {"plasma_frequency_eV": 6.84, "rms_fermi_velocity_1e5_m_per_s": 8.12, "resistivity_times_mean_free_path_1e-16_ohm_m2": 8.83, "lowest_plasma_frequency_eV": 6.83, "highest_plasma_frequency_eV": 6.85, "resistivity_times_mean_free_path_along_best_axis_1e-16_ohm_m2": 8.8, "resistivity_times_mean_free_path_along_worst_axis_1e-16_ohm_m2": 8.84}, "ground_state": {"method": "r²SCAN", "program": "dft", "energy_above_hull_meV_per_atom": 40, "magnetic_order": "none"}, "notes_on_the_results": {"notes": ["The plasma frequency is 6.83 eV in the ab plane and 6.85 along c, with a root mean square of 6.84. On their own k-mesh, these sums have 0.44 states per eV and atom at the Fermi level.", "The resistivity times λ is 8.84 × 10⁻¹⁶ Ω m² in the ab plane and 8.80 along c, with a harmonic mean of 8.83."]}, "run_times": {"this_property": ["r²SCAN single point with band energies, 2 runs (8 atoms, 392 k-points): 13 s (bands at 58 k-points) and 21 s (bands at 169 k-points) on 4 vCPUs (AMD EPYC).", "r²SCAN single point with band energies, 3 runs (8 atoms, 392 k-points): from 10 s to 12 s (both of those: bands at 320 k-points) on 16 vCPUs (AMD EPYC), summing to 33 s.", "BoltzTraP2, band interpolation and Boltzmann transport, 3 runs (8 atoms, 4 bands): from 9 s (58 irreducible k-points) to 11 s (396 irreducible k-points) on 4 vCPUs (AMD EPYC), summing to 29 s.", "Together these used 13 vCPU-minutes."]}}